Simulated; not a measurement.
{"formula": "C12H6N2O4Pb", "space_group": "Pmn2_1", "property": "relaxed structure and formation energy", "method": {"name": "r²SCAN+rVV10", "program": "our DFT code", "known_error": "On molecular and organic crystals with hydrogen in our tests, none with a Hubbard U, it put 14 formation energies 0.1 eV per atom below their measured enthalpies, and made volumes 5% too small, on average. Its competing phases and elements may have used one too. Put on one zero, their energies agreed within 0.13 meV per atom in nine of ten, but about one magnetic run in fifty ended in another state."}, "notes": ["The values with spin–orbit coupling rest on a further run, with no atom moved. All the others leave it out. In our tests on six compounds, our DFT code and VASP differed by 0.01 eV per atom on average in the coupling's effect on the formation energy.", "The hull is built from a list of measured and predicted phases of these elements, in the same method. Most of those were relaxed by a learned potential and then loosely by DFT, which in a few left the potential's cell as it was.", "Without spin–orbit coupling, which lowers free atoms of Tl, Pb, Bi and Po, the cohesive energy is too high.", "The formation energy leaves out zero-point energy, which matters with so much hydrogen.", "An organic compound can lie far above the hull and still keep, since its bonds change only over high barriers.", "The groups are judged by their atoms' distances, and leave out bonds to metals.", "A label such as C1 counts that element's sites, in the structure's order.", "The formation energy is relative to fcc Pb, graphite, O₂ molecules, N₂ molecules and H₂ molecules.", "Our list of phases has no other structure of this formula, so none was compared.", "The gap in r²SCAN+rVV10 is typically 20 to 30% too narrow, by our tests."], "caution": "Some of these results are doubtful; see the notes after them.", "structure": {"cell": {"a": 14.695, "b": 3.862, "c": 9.051}, "sites": [["Pb", "2a", 0, 0.3403, -0.0239], ["C", "4b", 0.0501, 0.1659, 0.3469], ["C", "4b", 0.0999, 1.03, 0.4644], ["C", "4b", 0.164, 0.6849, 0.8513], ["C", "4b", 0.181, 0.3622, 0.2344], ["C", "4b", 0.1933, 0.0681, 0.4646], ["C", "4b", 0.2358, 0.2419, 0.3492], ["O", "4b", 0.1196, 0.805, 0.9626], ["O", "4b", 0.1298, 0.501, 0.7532], ["N", "4b", 0.0912, 0.3227, 0.2318], ["H", "4b", 0.0676, 0.9009, 0.5565], ["H", "4b", 0.2108, 0.5017, 0.1426], ["H", "4b", 0.2332, -0.0284, 0.5559]], "relaxed_in": "r²SCAN+rVV10", "before_relaxation": {"source": "a measured one from the Crystallography Open Database", "space_group": "Pmn2_1", "cell": {"a": 13.622, "b": 4.192, "c": 10.218}, "sites": [["Pb", "2a", 0, 0.1862, 0], ["C", "4b", 0.0596, 0.0403, 0.313], ["C", "4b", 0.1157, 0.9494, 0.4214], ["C", "4b", 0.1704, 0.4896, 0.8773], ["C", "4b", 0.173, 0.4235, 0.2544], ["C", "4b", 0.2044, 0.0948, 0.4437], ["C", "4b", 0.2338, 0.3352, 0.3592], ["O", "4b", 0.1114, 0.6151, 0.963], ["O", "4b", 0.1524, 0.2412, 0.8148], ["N", "4b", 0.087, 0.2738, 0.2313], ["H", "4b", 0.0926, 0.7883, 0.4791], ["H", "4b", 0.1929, 0.5925, 0.1984], ["H", "4b", 0.2446, 0.0323, 0.5152]]}}, "values": {"formation_energy_eV_per_atom": -0.319, "energy_above_hull_meV_per_atom": 209, "cohesive_energy_eV_per_atom": 5.54, "band_gap_eV": 2.25, "gap_is_direct": true, "least_direct_gap_eV": 2.25, "density_g_per_cm3": 2.91, "volume_Å3_per_atom": 10.27, "magnetic_order": "none", "formation_energy_with_spin_orbit_eV_per_atom": -0.305, "band_gap_with_spin_orbit_eV": 2.23, "least_direct_gap_with_spin_orbit_eV": 2.23, "covalent_groups_of_non_metals_per_formula_unit": {"C12H6N2O4": 1}, "dimensions_of_bonding": 3, "is_polar": true, "nearest_neighbours_Å": {"C–H": 1.08, "C–O": 1.24, "C–N": 1.33, "C–C": 1.38, "Pb–O": 2.51}, "neighbours": {"Pb": "6 O (2 at 2.51, 2 at 2.72 and 2 at 2.84 Å) and 2 N at 2.68 Å [distorted PbO₆N₂ cube]", "C1": "1 N at 1.35 Å and 2 C at 1.39 and 1.47 Å", "C2 and C5": "1 H at 1.08 Å and 2 C at 1.38 to 1.39 Å (C–C–C 119 to 120°)", "C3": "2 O at 1.24 and 1.29 Å (124° apart) and 1 C at 1.50 Å", "C4": "1 H at 1.08 Å, 1 N at 1.33 Å and 1 C at 1.39 Å (N–C–C 123°)", "C6": "3 C (2 at 1.39 and 1 at 1.50 Å)", "O1": "1 C at 1.29 Å and 2 Pb at 2.51 and 2.72 Å", "O2": "1 C at 1.24 Å and 1 Pb at 2.84 Å (C–O–Pb 84°)", "N": "2 C at 1.33 and 1.35 Å (119° apart) and 1 Pb at 2.68 Å", "H1, H2 and H3": "1 C at 1.08 Å"}, "shortest_distances_of_other_pairs_Å": {"Pb–C": 2.98, "Pb–Pb": 3.86}, "lowest_mixture_of_other_formulas": [{"formula": "NH4CH2O2N", "space_group": "Ibam", "share_of_atoms": 0.44, "formation_energy_eV_per_atom": -0.731, "structure_is_from": "the Materials Project"}, {"formula": "C", "share_of_atoms": 0.42}, {"formula": "Pb2O(CO3)", "space_group": "P2_12_12_1", "share_of_atoms": 0.14, "formation_energy_eV_per_atom": -1.475, "structure_is_from": "the Materials Project"}], "energy_above_that_mixture_meV_per_atom": 209}, "measured": ["The calculation began from the structure of COD 2236721 (Acta Crystallographica E, 2012, doi:10.1107/S1600536812035647)."], "notes_on_the_results": {"notes": ["DFT reaches this structure both by itself and after a learned potential has taken the relaxation's first steps. No distortion of lower symmetry was looked for, except any that an order of spins or orbitals brings, so the crystal may be unstable against one.", "The crystal's relaxation moved far from the starting structure.", "Its volume ends 12% smaller and its cell's c ends 11% shorter than in the measured structure from which it began, which is beyond the usual error.", "Through its 6 O and 2 N, Pb shares edges with 2 Pb. That count leaves out C.", "No moments survive from a start with parallel spins.", "The band gap is direct, at Γ."]}, "run_times": {"relaxation_and_ground_state": ["The learned potential PET-MAD, first guess at the structure, which DFT may not use (50 atoms): 22 s on 4 vCPUs (Intel Xeon).", "Our DFT code, r²SCAN+rVV10 single point, 2 runs (50 atoms, spin-polarised): 20 s (20 k-points) and 29 s (16 k-points) on 16 vCPUs.", "Our DFT code, r²SCAN+rVV10 single point (50 atoms, 16 k-points): 22 s on 4 vCPUs (AMD EPYC).", "Our DFT code, r²SCAN+rVV10 relaxation, 5 runs (50 atoms): from 12 s (20 k-points, 2 steps) to 47 s (12 k-points, 12 steps) on 16 vCPUs (AMD EPYC), summing to 2.4 min.", "Our DFT code, r²SCAN+rVV10 single point with band energies, 2 runs (50 atoms, 20 k-points): 13 s (bands at 4 k-points) and 23 s (bands at 42 k-points) on 16 vCPUs (AMD EPYC).", "Our DFT code, r²SCAN+rVV10+SOC single point with band energies (50 atoms, 16 k-points, bands at 11 k-points): 48 s on 16 vCPUs (AMD EPYC).", "Together these used 76 vCPU-minutes."]}}